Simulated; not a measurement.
{"formula": "Rb3PaGe2O8", "space_group": "P-3m1", "property": "orbital make-up of the electronic states", "method": {"name": "r²SCAN, with Löwdin's projections of the states", "program": "our DFT code", "known_error": "In our tests on 61 crystals, our DFT code and VASP agreed within 0.05 eV on a centre and 1 point on a share nine times in ten, but another choice of orbitals often changes a share by 10 to 60% of itself, and typically moves a centre by 0.1 eV, or by 0.3 for an early metal's d and 0.7 for a metal's p."}, "notes": ["Our DFT code projects the states on free atoms' orbitals, made orthogonal by Löwdin's method, and our own script averages over energy, so counts and shares are approximate.", "A shell's centre is the mean energy of the middle 80% of its filled states, over all its element's atoms, and its marks are the means around their 10% and 90% points. Its count includes its share of the bonds, so a formally empty shell has one too.", "What a shell has below the lowest energy that is counted, as in the 2s bands of N, O and F, is left out, so its count can be short.", "Energies are from the valence-band top, and states are counted down to −12 eV, or −17 for Rb 4p and Ge 4s. A shell may have gaps between its marks, so its centre is a mean and needn't be a level. Weight in a distant band can pull a mark far out, and the centre too.", "In reality the 5f states of Pa are much changed by spin–orbit coupling and by correlation, which are left out, so their figures are only a rough guide.", "The shares of the highest filled and the lowest empty state are means over any states that are degenerate with them. Those within 0.3 eV can differ, since a flatter band nearby can outweigh that state.", "The rest of the states lies in shells that aren't named, such as most elements' outer s, or in no orbital, as between the atoms. Most metals' empty p shells aren't projected on, so their neighbours' counts and shares take in part of that weight.", "The d shell of Pa is wide enough to take in part of the neighbours' states, so its weight in the filled states can be too high.", "These states are calculated without spin–orbit coupling, which would split Rb 4p.", "The remaining notes are on the crystal's structure and ground state.", "Few compounds of Pa have been made, so a missing competing phase is likelier than usual.", "Where empty 5f levels set the gap, that in r²SCAN can be far narrower than a hybrid functional's, and we haven't tested it against measurement.", "With spin–orbit coupling a gap in r²SCAN is usually too narrow, so it needn't be nearer the real one than the gap without."], "values": {"filled_shells": {"Rb 4p": {"electrons_per_atom": 6.0, "centre_eV": -9.47, "lower_mark_eV": -9.8, "upper_mark_eV": -9.2}, "Pa 6d": {"electrons_per_atom": 1.7, "centre_eV": -3.59, "lower_mark_eV": -6.6, "upper_mark_eV": -2.4}, "Pa 5f": {"electrons_per_atom": 1.5, "centre_eV": -2.55, "lower_mark_eV": -4.4, "upper_mark_eV": -1.3}, "Ge 4s": {"electrons_per_atom": 0.6, "centre_eV": -7.92, "lower_mark_eV": -16.6, "upper_mark_eV": -4.9}, "Ge 4p": {"electrons_per_atom": 1.0, "centre_eV": -3.73, "lower_mark_eV": -6.0, "upper_mark_eV": -1.4}, "O 2p": {"electrons_per_atom": 4.9, "centre_eV": -2.18, "lower_mark_eV": -5.0, "upper_mark_eV": -0.3}}, "shares_within_0.3_eV_of_the_valence_band_top_percent": {"O 2p": 94, "Ge 4p": 2, "Pa 5f": 1, "the rest": 3}, "shares_within_0.3_eV_of_the_conduction_band_bottom_percent": {"Pa 5f": 100}, "shares_of_the_highest_filled_state_percent": {"O 2p": 95, "Ge 4p": 1, "Pa 5f": 1, "the rest": 3}, "shares_of_the_lowest_empty_state_percent": {"Pa 5f": 99, "the rest": 1}}, "structure": {"cell": {"a": 5.901, "c": 8.371}, "sites": [["Rb", "1a", 0, 0, 0], ["Rb", "2d", "1/3", "2/3", 0.2473], ["Pa", "1b", 0, 0, 0.5], ["Ge", "2d", "1/3", "2/3", 0.7322], ["O", "2d", "1/3", "2/3", 0.9337], ["O", "6i", 0.1723, 0.8277, 0.6508]], "relaxed_in": "r²SCAN", "starting_structure": "a calculated one from the Alexandria database"}, "ground_state": {"method": "r²SCAN", "program": "our DFT code", "energy_above_hull_meV_per_atom": 24, "magnetic_order": "none"}, "notes_on_the_results": {"notes": ["The highest energy at which Rb 4p holds most of the states is −9.21 eV, and the next band begins 1.70 eV above that."]}, "run_times": {"this_property": ["Our DFT code, r²SCAN single point with density of states (14 atoms, 75 k-points, 847-point k-mesh for the density of states): 18 s on 16 vCPUs (Intel Xeon)."]}}